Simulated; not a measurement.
{"formula": "La2NbIr4Ge3", "space_group": "P-4m2", "property": "orbital make-up of the electronic states", "method": {"name": "r²SCAN, with Löwdin's projections of the states", "program": "our DFT code", "known_error": "In our tests on 61 crystals, our DFT code and VASP agreed within 0.05 eV on a centre and 1 point on a share nine times in ten, but another choice of orbitals often changes a share by 10 to 60% of itself, and typically moves a centre by 0.1 eV, or by 0.3 for an early metal's d and 0.7 for a metal's p."}, "notes": ["Our DFT code projects the states on free atoms' orbitals, made orthogonal by Löwdin's method, and our own script averages over energy, so counts and shares are approximate.", "A shell's centre is the mean energy of the middle 80% of its filled states, over all its element's atoms, and its marks are the means around their 10% and 90% points. Its count includes its share of the bonds, so a formally empty shell has one too.", "Energies are from the Fermi level, and states are counted down to −12 eV, or −17 for La 5d, Nb 4d, Ge 4s and Ge 4p. A shell may have gaps between its marks, so its centre is a mean and needn't be a level. Weight in a distant band can pull a mark far out, and the centre too.", "Densities of states are of both spins, and are converged to about 5%, except beside narrow peaks and in dips. Those at the Fermi level are averaged over about 0.1 eV, so beside a steep edge they take in its tail.", "The rest of the states lies in shells that aren't named, such as most elements' outer s, or in no orbital, as between the atoms. Most metals' empty p shells aren't projected on, so their neighbours' counts and shares take in part of that weight.", "The d shell of La is wide enough to take in part of the neighbours' states, so its weight in the filled states and at the Fermi level can be too high.", "The f shell of La is empty in the free atom, so its count is mixed in from other states, and its weight in the filled states and at the Fermi level depends much on the projection.", "These states are calculated without spin–orbit coupling, which would split Ir 5d."], "structure": {"cell": {"a": 4.238, "c": 10.61}, "sites": [["La", "2g", 0, 0.5, 0.2566], ["Nb", "1a", 0, 0, 0], ["Ir", "1c", 0.5, 0.5, 0.5], ["Ir", "1d", 0, 0, 0.5], ["Ir", "2g", 0, 0.5, 0.8623], ["Ge", "1b", 0.5, 0.5, 0], ["Ge", "2g", 0, 0.5, 0.626]], "relaxed_in": "r²SCAN", "starting_structure": "a calculated one from the Alexandria database"}, "values": {"filled_shells": {"La 5d": {"electrons_per_atom": 2.2, "centre_eV": -2.7, "lower_mark_eV": -7.5, "upper_mark_eV": -0.3}, "La 4f": {"electrons_per_atom": 0.2, "centre_eV": -2.05, "lower_mark_eV": -4.8, "upper_mark_eV": -0.2}, "Nb 4d": {"electrons_per_atom": 4.2, "centre_eV": -2.81, "lower_mark_eV": -5.5, "upper_mark_eV": -0.3}, "Ir 5d": {"electrons_per_atom": 8.0, "centre_eV": -3.13, "lower_mark_eV": -5.0, "upper_mark_eV": -1.4}, "Ge 4s": {"electrons_per_atom": 1.4, "centre_eV": -9.57, "lower_mark_eV": -10.5, "upper_mark_eV": -4.6}, "Ge 4p": {"electrons_per_atom": 2.9, "centre_eV": -3.95, "lower_mark_eV": -6.2, "upper_mark_eV": -0.8}}, "states_at_the_fermi_level_per_eV_per_atom": 0.73, "mean_states_per_eV_per_atom_in_ranges_from_the_fermi_level": {"−1.5 to 0 eV": 0.58, "−0.3 to 0 eV": 0.58, "0 to 0.3 eV": 0.58, "0 to 1.5 eV": 0.46}, "shares_at_the_fermi_level_percent": {"Nb 4d": 29, "La 5d": 24, "Ir 5d": 24, "Ge 4p": 12, "La 4f": 3, "Ge 4s": 1, "the rest": 7}, "states_at_the_fermi_level_per_eV_per_atom_of_its_element": {"La 5d": 0.87, "La 4f": 0.12, "Nb 4d": 2.08, "Ir 5d": 0.43, "Ge 4s": 0.036, "Ge 4p": 0.29}}, "ground_state": {"method": "r²SCAN", "program": "our DFT code", "energy_above_hull_meV_per_atom": 15, "magnetic_order": "none"}, "notes_on_the_results": {"notes": ["Within 1.5 eV of the Fermi level the density of states, per eV and atom and averaged over about 0.1 eV, is highest (0.73) at the Fermi level. Within 1.5 eV of the Fermi level it is lowest (0.28) at +1.35 eV."]}, "run_times": {"this_property": ["Our DFT code, r²SCAN single point with density of states (10 atoms, 324 k-points, 1,792-point k-mesh for the density of states): 41 s on 16 vCPUs (AMD EPYC)."]}}